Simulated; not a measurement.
{"formula": "MnAlP", "space_group": "Pnma", "property": "a calculation that gave no result", "of": {"calculation": "magnetocrystalline anisotropy", "settings": {"functional": "r2SCAN", "self-consistent": false}}, "method": {"name": "magnetocrystalline anisotropy, for the crystal as relaxed in r²SCAN", "program": "dft"}, "notes": ["The remaining notes are on the crystal's structure and ground state.", "r²SCAN can give a metal moments that are too large, or that the real one lacks, and can choose the wrong order."], "caution": "The crystal's structure or ground state is in some doubt; see the notes after the results.", "structure": {"cell": {"a": 6.265, "b": 3.34, "c": 7.53}, "sites": [["Mn", "4c", 0.1681, 0.25, 0.0751], ["Al", "4c", -0.0055, 0.25, 0.6543], ["P", "4c", 0.3128, 0.25, 0.3584]], "relaxed_in": "r²SCAN", "starting_structure": "a calculated one from the Alexandria database"}, "ground_state": {"method": "r²SCAN", "program": "dft", "energy_above_hull_meV_per_atom": 217, "magnetic_order": "antiferromagnetic"}, "notes_on_the_results": {"notes": ["The anisotropy is not settled, since the spins' response to spin–orbit coupling comes out unstable. An unstable response may be the method's fault, or the calculated collinear order may be no minimum.", "The remaining notes are on the crystal's structure and ground state.", "The crystal's relaxation moved far from the starting structure."]}, "run_times": {"this_calculation": ["r²SCAN single point with force-theorem magnetic anisotropy, stopped by an error, 3 runs (12 atoms, 256 k-points, spin-polarised): 52 to 99 s each on 16 vCPUs, summing to 3.8 min."]}}